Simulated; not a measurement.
{"formula": "Ag2GaSnS4", "space_group": "I-4", "property": "band gap", "method": {"name": "HSE06, without phonons or spin–orbit coupling", "program": "dft", "known_error": "In our tests HSE06 left no gap in two magnets that are measured to have one of about 1 eV or more."}, "notes": ["The calculation keeps the crystal's symmetry, so it could miss a gap that needs orbitals or charges to order, or atoms to pair."], "caution": "The crystal's structure or ground state is in some doubt; see the notes after the results.", "values": {"band_gap_eV": 0.0, "sizes_of_the_largest_moments_within_atomic_spheres_μB": {"Sn": 0.15, "S": 0.12}}, "structure": {"cell": {"a": 5.821, "c": 11.315}, "sites": [["Ag", "2a", 0, 0, 0], ["Ag", "2c", 0, 0.5, 0.25], ["Ga", "2b", 0, 0, 0.5], ["Sn", "2d", 0, 0.5, 0.75], ["S", "8g", 0.2254, 0.234, 0.3854]], "relaxed_in": "r²SCAN", "starting_structure": "a calculated one from the Alexandria database"}, "ground_state": {"method": "r²SCAN", "program": "dft", "energy_above_hull_meV_per_atom": 95, "band_gap_eV": 0.0, "band_gap_with_spin_orbit_eV": 0.0, "magnetic_order": "ferromagnetic", "kind_of_order_is_decided_in_this_method": false}, "notes_on_the_results": {"notes": ["It isn't counted as a half-metal in HSE06: the majority spin has a gap of 1.71 eV, but the Fermi level lies at or beyond its lower edge.", "The remaining notes are on the crystal's structure and ground state.", "The magnetic order is undecided, since no order with opposed spins was tried. DFT often gives a metal weak moments that the real one lacks, so this one's may not be real."]}, "run_times": {"this_property": ["HSE06 single point with band energies (8 atoms, 75 k-points, bands at 6 k-points, spin-polarised): 43 s on 16 vCPUs (AMD EPYC).", "PBEsol+U single point (8 atoms, 16 k-points, spin-polarised): 8 s on 4 vCPUs (AMD EPYC).", "HSE06 single point (8 atoms, 75 k-points, spin-polarised): 29 s on 16 vCPUs (AMD EPYC).", "Together these used 20 vCPU-minutes."]}}